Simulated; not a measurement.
{"formula": "TlGeI3", "space_group": "Pnma", "property": "electric field gradients and quadrupole couplings", "method": {"name": "r²SCAN+rVV10", "program": "dft", "known_error": "In our tests on 74 crystals, 83 quadrupole couplings of various elements lay typically 10% from the measured ones, and within 25% four times in five, though small ones can be far off."}, "notes": ["The gradients are for atoms at rest. Vzz is the tensor's principal value of largest size. A coupling is the size of eQVzz/h, for the isotope's tabulated quadrupole moment Q (Stone, IAEA, INDC(NDS)-0833, 2021). A site's number counts its element's sites in the structure's order.", "Spin–orbit coupling is left out, which can move the gradients at and beside Tl and I. In our tests it moved some heavy elements' by next to nothing, and Bi's in Bi₂Se₃ by over half.", "We haven't compared a gradient at Tl with measurement, so the known error doesn't cover it.", "The remaining notes are on the crystal's structure and ground state.", "Without spin–orbit coupling, the gap in r²SCAN+rVV10 of a halide of Tl or Pb is typically about 10% too narrow.", "With spin–orbit coupling a gap in r²SCAN+rVV10 is usually too narrow, so it needn't be nearer the real one than the gap without."], "caution": "Some of these results are doubtful; see the notes after them.", "structure": {"cell": {"a": 10.13, "b": 4.364, "c": 16.224}, "sites": [["Tl", "4c", 0.0629, 0.25, 0.172], ["Ge", "4c", 0.3375, 0.25, 0.9406], ["I", "4c", 0.2083, 0.25, 0.7853], ["I", "4c", 0.3364, 0.25, 0.5082], ["I", "4c", 0.4788, 0.25, 0.114]], "relaxed_in": "r²SCAN+rVV10", "starting_structure": "a calculated one from the Materials Project"}, "values": {"sites": {"Tl": {"Vzz_1e21_V_per_m2": -2.59, "asymmetry": 0.52}, "Ge": {"Vzz_1e21_V_per_m2": -2.24, "asymmetry": 0.17, "isotope": "73Ge", "quadrupole_coupling_size_MHz": 10.6, "highest_NQR_line_MHz": 1.76}, "I1": {"Vzz_1e21_V_per_m2": 24.8, "asymmetry": 0.7, "Vzz_axis": "towards a neighbouring Ge", "isotope": "127I", "quadrupole_coupling_size_MHz": 413, "highest_NQR_line_MHz": 115}, "I2": {"Vzz_1e21_V_per_m2": -24.3, "asymmetry": 0.11, "Vzz_axis": "at 82° to its shortest bond (to Ge)", "isotope": "127I", "quadrupole_coupling_size_MHz": 404, "highest_NQR_line_MHz": 121}, "I3": {"Vzz_1e21_V_per_m2": -6.11, "asymmetry": 0.9, "Vzz_axis": "towards a neighbouring Ge", "isotope": "127I", "quadrupole_coupling_size_MHz": 102, "highest_NQR_line_MHz": 27.3}}}, "ground_state": {"method": "r²SCAN+rVV10", "program": "dft", "energy_above_hull_meV_per_atom": 0, "magnetic_order": "none"}, "notes_on_the_results": {"notes": ["By Löwdin's projections, I1's p orbital along the axis of Vzz holds 1.60 electrons, and the two across it 1.79 each on average; I2's p orbital along the axis of Vzz holds 1.85 electrons, and the two across it 1.66 each on average; I3's p orbital along the axis of Vzz holds 1.73 electrons, and the two across it 1.70 each on average. These counts move charge from anions to cations, so they compare only between sites with like neighbours, and to about 0.03 electron. In our tests an imbalance of under 0.2 electron followed the gradient poorly.", "Where the asymmetry is near 1, Vzz's sign and axis say little.", "The remaining notes are on the crystal's structure and ground state.", "Only estimates put some other structures of this formula higher, so one may still be lower. They rest partly on a stored DFT result in the DFT code's r²SCAN, shifted by a fit to the scale of the DFT code's r²SCAN+rVV10, and partly on a structure that a learned potential relaxed, and DFT didn't.", "The ground state's band edges weren't searched for again with spin–orbit coupling, so its gap with that may be too wide."]}, "run_times": {"this_property": ["r²SCAN+rVV10 single point with electric field gradients (20 atoms, 60 k-points): 20 s on 16 vCPUs (AMD EPYC).", "r²SCAN+rVV10 single point (20 atoms, 60 k-points): 35 s on 16 vCPUs (AMD EPYC).", "Together these used 15 vCPU-minutes."]}}